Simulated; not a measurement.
{"formula": "MgRh4B4", "space_group": "P4_2/nmc", "property": "orbital make-up of the electronic states", "method": {"name": "r²SCAN, with Löwdin's projections of the states", "program": "our DFT code", "known_error": "In our tests on 61 crystals, our DFT code and VASP agreed within 0.05 eV on a centre and 1 point on a share nine times in ten, but another choice of orbitals often changes a share by 10 to 60% of itself, and typically moves a centre by 0.1 eV, or by 0.3 for an early metal's d and 0.7 for a metal's p."}, "notes": ["Our DFT code projects the states on free atoms' orbitals, made orthogonal by Löwdin's method, and our own script averages over energy, so counts and shares are approximate.", "A shell's centre is the mean energy of the middle 80% of its filled states, over all its element's atoms, and its marks are the means around their 10% and 90% points. Its count includes its share of the bonds, so a formally empty shell has one too.", "Energies are from the Fermi level, and states are counted down to −12 eV, or −17 for B 2p. A shell may have gaps between its marks, so its centre is a mean and needn't be a level. Weight in a distant band can pull a mark far out, and the centre too.", "Densities of states are of both spins, and are converged to about 5%, except beside narrow peaks and in dips. Those at the Fermi level are averaged over about 0.1 eV, so beside a steep edge they take in its tail.", "The rest of the states lies in shells that aren't named, such as most elements' outer s, or in no orbital, as between the atoms. Most metals' empty p shells aren't projected on, so their neighbours' counts and shares take in part of that weight."], "structure": {"origin_choice": 2, "cell": {"a": 5.315, "c": 7.12}, "sites": [["Mg", "2a", 0.75, 0.25, 0.75], ["Rh", "8g", 0.25, 0.5036, 0.598], ["B", "8g", 0.25, 0.0765, 0.8941]], "relaxed_in": "r²SCAN", "starting_structure": "a calculated one from the Alexandria database"}, "values": {"filled_shells": {"Rh 4d": {"electrons_per_atom": 8.2, "centre_eV": -3.74, "lower_mark_eV": -6.8, "upper_mark_eV": -1.4}, "B 2p": {"electrons_per_atom": 2.5, "centre_eV": -5.06, "lower_mark_eV": -8.3, "upper_mark_eV": -1.7}}, "states_at_the_fermi_level_per_eV_per_atom": 0.25, "mean_states_per_eV_per_atom_in_ranges_from_the_fermi_level": {"−1.5 to 0 eV": 0.37, "−0.3 to 0 eV": 0.26, "0 to 0.3 eV": 0.26, "0 to 1.5 eV": 0.32}, "shares_at_the_fermi_level_percent": {"Rh 4d": 62, "B 2p": 27, "the rest": 11}, "states_at_the_fermi_level_per_eV_per_atom_of_its_element": {"Rh 4d": 0.35, "B 2p": 0.15}}, "ground_state": {"method": "r²SCAN", "program": "our DFT code", "energy_above_hull_meV_per_atom": 51, "magnetic_order": "none"}, "notes_on_the_results": {"notes": ["Within 1.5 eV of the Fermi level the density of states, per eV and atom and averaged over about 0.1 eV, is highest (0.78) at the lower end of that range. Within 1.5 eV of the Fermi level it is lowest (0.16) at −0.40 eV."]}, "run_times": {"this_property": ["Our DFT code, r²SCAN single point with density of states (18 atoms, 245 k-points, 1,521-point k-mesh for the density of states): 16 s on 16 vCPUs (AMD EPYC)."]}}